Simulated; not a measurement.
{"formula": "FrCrV2O7", "space_group": "P2/c", "property": "magnetocrystalline anisotropy and orbital moments", "method": {"name": "r²SCAN with spin–orbit coupling, in the projected form, by second variation, without the spins' canting", "program": "dft", "known_error": "On insulators with first-row d³ or high-spin d⁵ ions in our tests, it missed the measured anisotropy by up to 0.35 meV per magnetic atom. On eight of those in the DFT code, second variation missed by up to 0.13 meV, which was half of that crystal's measured value, and gave the wrong sign for one with a tiny anisotropy. r²SCAN has no unique form for spins that can tilt. On 60 random magnets with small cells, in the DFT code but with older PAW data and coarser k-meshes, the spin–orbit part in its multicollinear form, which we trust less, differed from the projected form's by a median of 21%, and had the other sign for 6."}, "notes": ["These values belong to the calculated collinear order, which may well not be the real one, and another order would have others.", "With so heavy an element, second variation can be a third off a self-consistent result.", "The anisotropy is for 0 K, and includes the dipolar energy. We haven't tested the orbital moments against measurements.", "An element's sites are numbered as they come in the structure.", "The remaining notes are on the crystal's structure and ground state.", "Nearly all the compounds of Fr from which the hull is built are copies of like elements' compounds, so a missing competing phase is likelier than usual.", "In our tests on oxides, the gap in r²SCAN with a U missed measured ones by 0.5 eV on average, and was about as often too wide as too narrow.", "r²SCAN+U can choose the wrong magnetic order, or give one to a crystal that really has none."], "caution": "Some of these results are doubtful; see the notes after them.", "values": {"anisotropy_constant_MJ_per_m3": 0.027, "anisotropy_energy_meV_per_magnetic_atom": 0.025, "easy_axis": "c", "hard_axis": "b", "direction_is_clear_of_the_known_error": false, "spin_magnetisation_T": 0.23, "orbital_moments_μB": {"spins along c": {"Cr": -0.025, "V": -0.001}, "spins along [1 0 0.23]": {"Cr": -0.025, "V": -0.002}}}, "structure": {"cell": {"a": 9.052, "b": 4.899, "c": 6.906, "beta": 100.12}, "sites": [["Fr", "2e", 0, 0.3723, 0.25], ["Cr", "2b", 0.5, 0.5, 0], ["V", "4g", 0.3446, 0.0041, 0.1268], ["O", "2f", 0.5, 0.714, 0.25], ["O", "4g", 0.1804, 0.1202, 0.6287], ["O", "4g", 0.3131, 0.32, 0.0265], ["O", "4g", 0.398, 0.1586, 0.3906]], "relaxed_in": "r²SCAN+U (U = 1 eV on Cr and 1 eV on V)", "starting_structure": "a guess, made by putting other elements into another crystal's structure, with its cell estimated from like compounds, by learned potentials and a fit to DFT's volumes"}, "ground_state": {"method": "r²SCAN+U", "program": "dft", "energy_above_hull_meV_per_atom": 15, "magnetic_order": "ferromagnetic", "kind_of_order_is_decided_in_this_method": false}, "notes_on_the_results": {"notes": ["Spin–orbit coupling is added to the collinear state by second variation. In r²SCAN the spin moments within atomic spheres are Cr 2.34, V 0.07, O3 −0.03 μB. This calculation leaves out the U, so its moments and gap differ from the ground state's. Without spin–orbit coupling, and on a rough k-mesh, the gap is about 1.5 eV.", "The easiest direction comes out as c. Spins along [1 0 0.23] cost 0.0253 meV per magnetic atom more, and along b, the hardest, 0.0648. The barrier between the first two is K = 0.0269 MJ/m³. K is less than semilocal functionals usually miss by in an insulator, so which direction is easier isn't settled.", "In meV per magnetic atom, the energy along [1 0 0.23] less that along c is made of −0.0142 from spin–orbit coupling in second variation and +0.0395 from the dipolar fields between the atoms (without a sample's shape). Half the change in each element's spin–orbit energy is Fr +0.0003, Cr −0.0008, V −0.0104, O −0.0036. That splits what two elements cause together equally between them, and would add up to the first part if second order were exact.", "Orbital moments are means over a site's atoms, projected on orthogonalised (Löwdin) atomic orbitals, in second variation, and positive where parallel to the atom's spin.", "The anisotropy field 2|K|/M would be 0.292 T and the hardness 0.79, but no field, magnetic hardness or energy product is given as a value, since K's sign isn't settled.", "The dipolar part is summed over the spin density of the run without spin–orbit coupling. It leaves out each atom's field on itself, taking an atom to be all the points that lie nearest to it. With touching spheres as the atoms, it would be +0.0429 meV per magnetic atom, in place of +0.0395.", "In its projected form, r²SCAN sees the spin density only along the direction that is being tested, so a tilt of the spins away from that direction has no exchange field. Symmetry lets the spins cant when they lie along some of these directions. The projected form leaves out the energy of that canting, which can exceed the whole anisotropy, and reverse its sign. Second variation in the multicollinear form, which includes canting but can also give an ion a false anisotropy, above all one of spin ½, would make the whole energy along [1 0 0.23] less that along c +0.0242 meV per magnetic atom, in place of +0.0253.", "The finest k-mesh has 288 points, with a smearing of 0.05 eV. The directions are compared by their free energies at that smearing. The PAW data and the cutoff, of 594 eV, are the defaults of the DFT code.", "The remaining notes are on the crystal's structure and ground state.", "The magnetic order is undecided, since the lowest states are too close to rank with confidence."]}, "run_times": {"this_property": ["r²SCAN single point (22 atoms, 36 k-points, spin-polarised): 65 s on 4 vCPUs (Intel Xeon).", "NumPy and SciPy, dipolar sum over the spin density: 38 s on 4 vCPUs (Intel Xeon).", "r²SCAN single point with force-theorem magnetic anisotropy, continued from the converged state, 3 runs (22 atoms, 36 k-points, spin-polarised): from 8.6 min to 11 min (288-point k-mesh for the non-self-consistent bands) on 4 vCPUs (Intel Xeon), summing to 28 min.", "Together these used 2.0 vCPU-hours."]}}